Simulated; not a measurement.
{"material": "amorphous HfO₂", "defect": "C in place of O", "method": "These results are calculated by density functional theory, in the hybrid HSE06 unless a key names another functional. The film is modelled by 6 periodic cells, with no surface, which were chosen from 12 for a low energy and a wide gap. First the learned potential PET-MAD-S 1.6 quenched them from the melt at about 70 K/ps, with springs to keep hot anions from pairing. r²SCAN then aged each by keeping whichever of over 100 local disturbances lowered it, and r²SCAN+rVV10 relaxed it to zero stress. Plain r²SCAN then relaxed its atoms once more. Each site is a random O atom of a cell. The film only relaxes about the defect, and isn't melted or annealed with it, so an impurity that was there during growth may be bonded otherwise. Our plane-wave PAW DFT code relaxed each charge at fixed volume and spin, first in r²SCAN (500 eV) from distorted starts and from the neighbouring charges' structures, and then in HSE06 (450 eV) from the best of those, at Γ. Spin–orbit coupling and zero-point motion are left out. Charged cells have Kumagai and Oba's correction, and vertical levels that of Gake et al., both in our own code, with the film's dielectric constants from perturbation theory in r²SCAN, at Γ in one to three of its cells.", "known_error": "In our tests, mostly on vacancies, H and main-group guests in oxides and nitrides, a site's thermodynamic level in HSE06 moved by 0.05 eV in VASP at the same structures (root mean square), by 0.2 in a cell four times as large, and by 0.2 with 60% more starts, which moved a mean of six sites by 0.1. Most hardly moved, and a few by 1 eV or more. Those starts moved HSE06's vertical levels by 0.4 eV, and formation energies in both HSE06 and r²SCAN by 0.2, apart from two sites in Si₃N₄. Where we compared them, HSE06's gaps of such cells lay from about 1.5 eV under measured ones (SiO₂ and AlN) to about 1 over (Nb₂O₅), so whether a level near an edge is in a real film's gap isn't settled.", "check_against_measurements": "In HSE06, eleven vertical levels in amorphous oxides were 0.9 eV from measured absorption, photoemission and detrapping energies (root mean square), which misses our bar of 0.6, though an absorption also has the attraction that these leave out. The error in a change was 1.2 eV, against 2.1 for predicting none. HSE06's thermodynamic levels in two silicate glasses failed against redox potentials in melts: under 80% of pairs were in order, and changes were worse than predicting none. A melt compensates each charge and these cells don't, and the errors follow the defect's charge, by about 1 eV for each unit.", "definitions": "A level is the Fermi level at which two relaxed charges are equal in energy, whatever barrier lies between them. A vertical level keeps the atoms of its first charge, and has no attraction between electron and hole. Each method's edges are its own highest filled and lowest empty levels of the same cell with nothing added. They can be tail states, and they and the film's own traps can lie on the miscoordinated atoms that a fast quench leaves. U is the level at which a charge gains an electron less that at which it loses one. It is given only at sites where every carrier is on or beside the defect, so its mean needn't be the difference of the mean levels. A carrier counts as spread if under about half of it lies in a sphere of 15 atoms' volume. So small a cell can't hold a shallow, hydrogen-like state. A state with no unpaired electron is spin-restricted. Each method has its own state of each charge, which is the lowest that it found, except that one with a spread carrier has to be 0.7 eV lower to count, and one with a carrier trapped elsewhere 0.5 eV. Charges that weren't tried can be lower, as the film itself can trap further carriers. A bond is any contact within 0.45 Å of the covalent radii's sum that no third atom bridges at over 80°. Formation energies have the Fermi level at the method's own valence edge, and exchange atoms with graphite and O₂ molecules. They leave out what the glass itself gained, where undoing the defect shows a gain. An atom's spin or share is that in its Voronoi cell.", "charges_tried": ["+2", "+1", "0", "−1", "−2"], "site": "1 of 6", "place_angstrom": [10.43, 4.32, 0.96], "bonds_of_the_O_that_was_there_in_r2scan": "Hf at 2.12, Hf at 2.19, Hf at 2.39, Hf at 2.54, Hf at 2.56 Å", "the_host_cells_atoms_by_number_of_bonds_in_r2scan": {"Hf": {"6": 14, "7": 14, "8": 8}, "O": {"2": 1, "3": 41, "4": 29, "5": 1}}, "structure_before_relaxing_made_from_the_r2scan_host": {"lattice_angstrom": [[10.566, 0.143, -0.157], [0.142, 10.863, -0.103], [-0.16, -0.101, 11.085]], "positions_angstrom": {"Hf1": [2.83, 9.88, 4.2], "Hf2": [1.1, 7.46, 5.82], "Hf3": [1.39, 3.92, 6.67], "Hf4": [3.85, 0.9, 6.82], "Hf5": [7.63, 8.93, 0.02], "Hf6": [0.51, 0.97, 2.54], "Hf7": [5.43, 5.91, 0.82], "Hf8": [6.88, 2.79, 9.57], "Hf9": [0.2, 3.37, 9.79], "Hf10": [7.76, 5.95, 9.0], "Hf11": [4.7, 8.28, 9.58], "Hf12": [6.27, 1.46, 5.02], "Hf13": [2.4, 4.17, 1.29], "Hf14": [4.3, 10.54, 1.34], "Hf15": [9.91, 8.02, 3.05], "Hf16": [9.15, 10.54, 5.29], "Hf17": [3.37, 2.3, 9.87], "Hf18": [4.66, 7.24, 6.59], "Hf19": [7.89, 0.35, 2.36], "Hf20": [9.37, 0.56, 10.02], "Hf21": [6.86, 10.21, 8.13], "Hf22": [10.09, 8.23, 8.78], "Hf23": [8.76, 3.55, 6.16], "Hf24": [6.33, 8.5, 3.11], "Hf25": [0.06, 4.59, 3.46], "Hf26": [2.98, 2.38, 4.25], "Hf27": [1.3, 10.69, 7.79], "Hf28": [5.25, 2.62, 1.64], "Hf29": [8.43, 3.65, 1.19], "Hf30": [0.07, 6.25, 0.44], "Hf31": [7.87, 7.48, 5.91], "Hf32": [2.57, 5.91, 9.0], "Hf33": [5.49, 4.24, 6.86], "Hf34": [1.37, 9.25, 11.39], "Hf35": [6.95, 5.21, 3.91], "Hf36": [3.57, 5.76, 3.68], "O37": [3.37, 9.23, 10.92], "O38": [9.57, 8.49, 5.09], "O39": [4.22, 0.54, 4.81], "O40": [8.63, 4.25, 3.15], "O41": [2.27, 2.12, 6.36], "O42": [9.65, 5.28, 9.69], "O43": [1.65, 5.54, 2.61], "O44": [7.63, 1.1, 8.89], "O45": [7.4, 4.0, 7.93], "O46": [3.64, 5.94, 1.58], "O47": [0.39, 12.24, 8.94], "O48": [6.81, 3.52, 5.24], "O49": [5.11, 5.43, 5.17], "O50": [10.19, 3.73, 7.6], "O51": [8.99, 2.66, 10.37], "O52": [10.46, 3.65, 5.08], "O53": [4.62, 2.68, 5.79], "O54": [3.1, 7.26, 5.18], "O55": [4.35, 1.15, 11.2], "O56": [5.33, 8.9, 7.7], "O57": [0.48, 11.11, 0.58], "O58": [2.15, -0.59, 2.12], "O59": [1.9, 2.61, -0.04], "O60": [2.14, 3.74, 8.69], "O61": [1.23, 8.68, 4.12], "O62": [7.28, 10.46, 4.15], "O63": [7.04, 4.73, 10.56], "O64": [3.84, 1.41, 2.5], "O65": [6.16, 7.8, 1.01], "O66": [2.97, 0.69, 8.67], "O67": [1.38, 2.88, 2.81], "O68": [6.01, 9.84, 10.01], "O69": [8.49, 10.78, 0.35], "O70": [8.93, 7.05, 7.67], "O71": [0.64, 8.7, 7.35], "O72": [0.51, 8.13, 1.46], "O73": [8.61, 9.6, 9.19], "O74": [5.5, 6.5, 3.01], "O75": [8.98, 7.48, 10.52], "O76": [10.68, 6.4, 4.44], "O77": [6.57, 1.85, 3.04], "O78": [4.28, 3.85, 0.23], "O79": [2.4, 4.37, 4.91], "O80": [1.57, 5.08, 10.73], "O81": [3.95, 5.31, 7.51], "O82": [3.97, 3.81, 2.96], "O83": [7.83, 7.12, 3.82], "O84": [8.25, 5.44, 5.61], "O85": [5.99, 8.08, 5.23], "O86": [9.84, 10.76, 3.3], "O87": [0.06, 11.17, 6.43], "O88": [6.11, -0.6, 1.78], "O89": [9.62, 6.34, 2.04], "O90": [6.39, 6.3, 7.3], "O91": [4.21, 6.37, 10.19], "O92": [3.28, 7.69, 8.19], "O93": [6.61, 7.43, 9.67], "O94": [6.91, 2.36, 0.45], "O95": [5.85, 0.65, 6.95], "O96": [9.22, 1.97, 2.02], "O97": [1.09, 7.4, 10.07], "O98": [8.2, 1.56, 5.74], "O99": [6.47, 4.42, 1.95], "O100": [8.0, 9.49, 6.66], "O101": [0.52, 9.84, 9.56], "O102": [8.29, 8.94, 2.13], "O103": [1.32, 5.94, 7.26], "O104": [1.69, 0.76, 4.18], "O105": [2.78, 10.13, 6.31], "O106": [4.37, 9.18, 3.05], "O107": [5.03, 2.86, 8.65], "C108": [10.43, 4.32, 0.96]}}, "gap_in_hse06_ev": 5.63, "gap_in_r2scan_ev": 4.49, "levels": [{"charges": "+2/+1", "above_valence_edge_in_hse06_ev": 3.48, "below_conduction_edge_in_hse06_ev": 2.16, "above_valence_edge_in_r2scan_ev": 2.5}, {"charges": "+1/0", "above_valence_edge_in_hse06_ev": 3.54, "below_conduction_edge_in_hse06_ev": 2.1, "above_valence_edge_in_r2scan_ev": 2.78}, {"charges": "0/−1", "above_valence_edge_in_hse06_ev": 3.66, "below_conduction_edge_in_hse06_ev": 1.97, "above_valence_edge_in_r2scan_ev": 2.75}, {"charges": "−1/−2", "above_valence_edge_in_hse06_ev": 3.62, "below_conduction_edge_in_hse06_ev": 2.02, "above_valence_edge_in_r2scan_ev": 2.88}, {"charges": "0/−2", "above_valence_edge_in_hse06_ev": 3.64, "below_conduction_edge_in_hse06_ev": 1.99, "above_valence_edge_in_r2scan_ev": 2.82}], "vertical_levels": [{"from_charge": "+1", "to_charge": "+2", "above_valence_edge_in_hse06_ev": 2.01, "below_conduction_edge_in_hse06_ev": 3.62}, {"from_charge": "+1", "to_charge": "0", "above_valence_edge_in_hse06_ev": 4.72, "below_conduction_edge_in_hse06_ev": 0.91}, {"from_charge": "0", "to_charge": "+1", "above_valence_edge_in_hse06_ev": 1.45, "below_conduction_edge_in_hse06_ev": 4.19}, {"from_charge": "−1", "to_charge": "0", "above_valence_edge_in_hse06_ev": 1.66, "below_conduction_edge_in_hse06_ev": 3.97}, {"from_charge": "−1", "to_charge": "−2", "above_valence_edge_in_hse06_ev": 4.69, "below_conduction_edge_in_hse06_ev": 0.94}, {"from_charge": "−2", "to_charge": "−1", "above_valence_edge_in_hse06_ev": 2.6, "below_conduction_edge_in_hse06_ev": 3.03}], "u_by_charge_in_hse06_ev": {"+1": 0.06, "0": 0.12, "−1": -0.04}, "states_in_hse06": [{"charge": "+2", "unpaired_electrons": 0, "carriers": "on or beside the defect", "lowest_of_the_charges_tried_at_fermi_levels": "below 3.48 eV", "formation_energy_in_r2scan_ev": 2.51, "correction_included_in_hse06_ev": 0.29, "bonds_of_the_added_C": "O at 1.39, O at 1.52, Hf at 2.24, Hf at 2.67 Å", "new_bonds_between_anions": ["O40–C108 at 1.53 Å", "O89–C108 at 1.39 Å"], "other_minima": [{"uncorrected_energy_over_this_in_hse06_ev": 0.2, "unpaired_electrons": 0}, {"uncorrected_energy_over_this_in_hse06_ev": 0.36, "unpaired_electrons": 2}], "unpaired_electrons_tried_in_either_method": [0, 2], "starts": {"HSE06": 3, "r²SCAN": 17}, "largest_force_ev_per_angstrom": 0.009, "relaxed_positions_of_atoms_that_moved_over_0.15_angstrom": {"Hf7": [5.98, 5.98, 0.7], "Hf11": [4.72, 8.21, 9.75], "Hf13": [2.34, 3.96, 1.25], "Hf15": [9.96, 8.24, 3.1], "Hf24": [6.32, 8.72, 3.18], "Hf25": [0.27, 4.63, 3.43], "Hf29": [8.46, 3.65, 1.04], "Hf35": [6.9, 5.36, 3.76], "O40": [8.69, 4.64, 2.92], "O43": [0.0, 4.27, 1.28], "O46": [1.95, 5.62, 2.43], "O56": [5.41, 8.79, 7.85], "O63": [6.99, 4.61, 10.45], "O65": [6.2, 7.95, 1.14], "O74": [5.21, 6.34, 2.73], "O76": [10.76, 6.5, 4.25], "O83": [7.69, 7.29, 3.87], "O89": [9.46, 6.55, 1.99], "O91": [4.15, 6.34, 10.52], "O92": [3.34, 7.65, 8.35], "O93": [6.55, 7.13, 9.98], "O99": [6.43, 4.28, 1.92], "C108": [8.35, 5.72, 1.9]}}, {"charge": "+1", "unpaired_electrons": 1, "carriers": "on or beside the defect", "lowest_of_the_charges_tried_at_fermi_levels": "above 3.48 eV and below 3.54 eV", "formation_energy_in_r2scan_ev": 5.01, "correction_included_in_hse06_ev": 0.07, "bonds_of_the_added_C": "O at 1.37, Hf at 2.33, Hf at 2.42 Å", "new_bonds_between_anions": ["O89–C108 at 1.37 Å"], "atoms_with_most_spin": [{"atom": "C108", "spin": 0.61}], "unpaired_electrons_tried_in_either_method": [1, 3], "starts": {"HSE06": 1, "r²SCAN": 14}, "largest_force_ev_per_angstrom": 0.038, "relaxed_positions_of_atoms_that_moved_over_0.15_angstrom": {"Hf7": [5.98, 6.05, 0.69], "Hf11": [4.72, 8.24, 9.75], "Hf13": [2.31, 3.98, 1.28], "Hf15": [9.98, 8.27, 3.05], "Hf24": [6.26, 8.64, 3.15], "O43": [-0.02, 4.26, 1.34], "O46": [1.97, 5.61, 2.47], "O56": [5.42, 8.79, 7.85], "O63": [6.91, 4.62, 10.42], "O65": [5.97, 8.07, 1.04], "O74": [5.24, 6.38, 2.74], "O76": [10.75, 6.51, 4.19], "O78": [4.13, 3.82, 0.28], "O83": [7.57, 7.13, 3.84], "O86": [9.85, 10.61, 3.26], "O88": [6.05, -0.44, 1.88], "O89": [9.35, 6.6, 1.98], "O91": [4.13, 6.36, 10.48], "O92": [3.33, 7.66, 8.34], "O93": [6.56, 7.16, 9.95], "C108": [8.35, 6.07, 1.2]}}, {"charge": "0", "unpaired_electrons": 0, "carriers": "on or beside the defect", "lowest_of_the_charges_tried_at_fermi_levels": "above 3.54 eV and below 3.64 eV", "formation_energy_in_r2scan_ev": 7.79, "bonds_of_the_added_C": "O at 1.60, Hf at 2.17, Hf at 2.21, Hf at 2.22, Hf at 2.58 Å", "new_bonds_between_anions": ["O89–C108 at 1.60 Å"], "other_minima": [{"uncorrected_energy_over_this_in_hse06_ev": 0.09, "unpaired_electrons": 0}, {"uncorrected_energy_over_this_in_hse06_ev": 0.96, "unpaired_electrons": 2}], "unpaired_electrons_tried_in_either_method": [0, 2], "starts": {"HSE06": 3, "r²SCAN": 19}, "largest_force_ev_per_angstrom": 0.027, "relaxed_positions_of_atoms_that_moved_over_0.15_angstrom": {"Hf13": [2.31, 4.31, 1.32], "Hf25": [0.15, 4.49, 3.58], "Hf29": [8.39, 3.61, 1.34], "Hf30": [0.09, 6.34, 0.2], "O40": [8.63, 4.21, 3.31], "O43": [1.74, 5.57, 2.84], "O59": [1.81, 2.73, -0.02], "O89": [9.78, 6.05, 1.9], "C108": [10.31, 4.7, 1.24]}}, {"charge": "−1", "unpaired_electrons": 1, "carriers": "on or beside the defect", "formation_energy_in_r2scan_ev": 10.54, "correction_included_in_hse06_ev": 0.09, "bonds_of_the_added_C": "Hf at 2.20, Hf at 2.26, Hf at 2.31, Hf at 2.41, Hf at 2.52 Å", "atoms_with_most_spin": [{"atom": "C108", "spin": 0.69}], "unpaired_electrons_tried_in_either_method": [1], "starts": {"HSE06": 1, "r²SCAN": 14}, "largest_force_ev_per_angstrom": 0.033, "relaxed_positions_of_atoms_that_moved_over_0.15_angstrom": {"O43": [1.73, 5.54, 2.8]}}, {"charge": "−2", "unpaired_electrons": 0, "lowest_of_the_charges_tried_at_fermi_levels": "above 3.64 eV", "formation_energy_in_r2scan_ev": 13.42, "correction_included_in_hse06_ev": 0.35, "bonds_of_the_added_C": "Hf at 2.13, Hf at 2.20, Hf at 2.35, Hf at 2.35, Hf at 2.36 Å", "unpaired_electrons_tried_in_either_method": [0], "starts": {"HSE06": 1, "r²SCAN": 7}, "largest_force_ev_per_angstrom": 0.027, "relaxed_positions_of_atoms_that_moved_over_0.15_angstrom": {"Hf9": [0.21, 3.39, 9.94], "O42": [9.73, 5.36, 9.56], "O43": [1.73, 5.54, 2.81], "O79": [2.5, 4.33, 5.02]}}]}